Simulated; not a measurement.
{"material": "amorphous SiO₂/largely crystalline HfO₂ with an oxide layer of 50% Ga and 50% Lu", "family": "dipole layers between amorphous silica and largely crystalline hafnia", "design": {"dopant": "Ga", "codopant": "Lu", "share": 50}, "added_cations_1e14_per_cm2": {"Ga": 3.63, "Lu": 3.63}, "method": "Learned potentials made this structure. NEP89 quenched the two films, and PET-MAD relaxed them, and then, with every mass set to 25 u, melted the middle of the stack at 5000 K, held it at 3200 K for 4.5 ps, cooled it to 1400 K in 9 ps and then to 100 K, and relaxed it. r²SCAN at 500 eV (PAW, Γ point, dipole correction) then relaxed it for up to 12 steps, towards 0.12 eV/Å. Atoms tagged 0 stayed where the potentials put them, and those tagged 2 moved as one body. The undoped stacks' and crystalline oxides' values were calculated beforehand in the DFT code, with the same PAW files. A threshold shift is the vacuum step of a blank, which is the same stack with a layer of HfO₂, less this stack's.", "check_against_measurements": "This method missed its check: for six elements, differences between mean shifts were 0.32 V off, where 0.25 was allowed and predicting no change gives 0.44. That supports a large change's direction, and not its size. The other quantities are unchecked. No measured shift was compared for Ga. No measured shift was compared for Lu.", "limits": "There is no silicon channel, gate metal or fixed charge, and the layer was put at the interface by hand. The potentials have no explicit long-range electrostatics. PET-MAD's energies favour large dipoles more than r²SCAN's do, so it probably exaggerates differences between layers. The slab's free faces can set its gap. The melt's height is fixed by an assumed volume for each oxide, which the added thickness mostly repeats.", "note": "This is one small glass. Its step scatters from glass to glass by 0.6 to 1.2 V, depending on the layer, so only the mean of many is a prediction. A state's shares are as the DFT code divides it among the atoms, and another division would give other shares.", "zero_of_the_shifts": "The blank only adds HfO₂ to HfO₂, which should shift nothing, yet its vacuum step lies 0.26 ± 0.05 V from that of the stack with no layer, for an unknown cause. So the zero of these shifts is unsure by about that much, and those from the blank were mostly more negative than the measured ones.", "threshold_shift_of_all_cells_V": {"mean": 0.022, "standard_error": 0.071, "cells": 127, "mean_from_the_stack_with_no_layer": 0.288}, "r2SCAN": {"vacuum_step_hafnia_less_silica_eV": -0.647, "slab_gap_eV": 4.324, "highest_filled_state_shares": {"Si": 0.0, "O": 0.95, "Hf": 0.05, "Ga": 0.0, "Lu": 0.0}, "lowest_empty_state_shares": {"Si": 0.03, "O": 0.57, "Hf": 0.21, "Ga": 0.13, "Lu": 0.05}, "threshold_shift_V": -0.6, "largest_force_left_eV_per_angstrom": 0.094, "dopants": {"Ga": {"effective_coordination_number": 4.36, "oxygen_bond_angstrom": 1.89, "share_of_its_oxygens_on_Si": 0.25, "share_of_its_oxygens_on_Hf": 0.69}, "Lu": {"effective_coordination_number": 5.38, "oxygen_bond_angstrom": 2.217, "share_of_its_oxygens_on_Si": 0.47, "share_of_its_oxygens_on_Hf": 0.71}}, "Si_O_Si_bridges": 41, "oxygens_on_one_Si": 14, "O_O_bonds": 0}, "structure_from_the_learned_potentials": {"cell_angstrom": [10.5, 10.5, 29.0], "elements": "Si O O O O O O Si O Si O O Si O Si Si O O O O O O O Si O Si Si Si O Si O O Si O Si O O O Si Si O O O O O O Si Si O O O O O O Si Si O O O O O Si Si O O O O Si O Si O Si Hf O O Hf O O Hf Hf Hf O O Hf O O Hf O O O O O O Hf Hf O O Hf O O O O O O O O Hf O O Hf O O Hf Hf O O Hf O O O O O O Hf O Hf O O O Hf O O O Hf Hf Hf Hf O O O O O Hf Hf O Ga O O O Lu O Ga Lu Lu O O O Lu Ga O Ga O O O", "tags": "11101010101011101001100101010110001111101001011000011100110100110100000121111222111222112121221211121112111222122122121122212111121221212121222211111111111111111111", "positions_angstrom": [[6.761, 2.81, 10.922], [2.795, 10.05, 11.306], [2.761, 5.414, 18.172], [4.388, 4.452, 6.24], [2.523, 7.469, 11.647], [7.135, 4.186, 6.172], [2.009, 5.105, 10.605], [8.097, 5.47, 6.548], [5.649, 0.41, 16.252], [2.338, 1.19, 5.984], [6.439, 1.526, 9.954], [5.652, 2.505, 7.617], [5.727, 6.291, 9.225], [7.175, 6.297, 10.066], [1.286, 2.564, 13.196], [0.326, 8.301, 8.609], [8.113, 9.458, 11.68], [5.387, 7.601, 8.217], [7.51, 8.94, 7.151], [4.638, 8.403, 15.95], [4.629, 3.387, 13.919], [2.685, 3.723, 7.952], [7.8, 0.941, 7.741], [0.687, 4.157, 10.609], [9.202, 10.196, 5.595], [4.704, 9.879, 15.298], [0.176, 9.542, 5.927], [3.178, 6.064, 11.191], [9.549, 5.746, 5.847], [3.436, 1.03, 11.362], [9.21, 7.2, 12.451], [5.148, 8.707, 5.955], [6.307, 1.23, 8.389], [0.181, 9.492, 7.541], [1.827, 8.814, 11.077], [9.73, 3.148, 16.314], [9.607, 8.161, 9.763], [4.403, 6.265, 10.143], [8.358, 5.163, 9.705], [5.132, 10.328, 6.212], [0.113, 1.656, 13.901], [1.743, 5.409, 6.012], [5.978, 4.854, 8.454], [9.888, 5.119, 10.308], [0.517, 6.892, 7.819], [3.28, 1.739, 9.856], [5.115, 4.448, 12.809], [0.481, 6.482, 6.245], [0.49, 7.967, 5.459], [2.345, 2.781, 5.526], [3.814, 0.568, 5.666], [6.343, 5.291, 13.429], [1.649, 8.613, 9.476], [0.465, 3.53, 12.127], [2.765, 4.144, 6.382], [6.256, 7.944, 6.887], [7.84, 3.704, 10.168], [7.97, 7.192, 14.911], [8.501, 5.274, 8.123], [0.168, 6.773, 14.737], [6.557, 0.323, 5.549], [7.849, 10.387, 6.48], [9.223, 6.611, 13.971], [0.375, 9.092, 11.782], [1.267, 0.123, 5.354], [0.952, 2.908, 9.572], [5.297, 0.058, 7.837], [2.272, 2.344, 8.697], [1.971, 1.234, 7.568], [5.749, 4.013, 7.063], [7.004, 6.656, 6.268], [9.392, 8.483, 11.396], [9.979, 2.21, 23.21], [4.241, 1.818, 18.949], [2.61, 5.583, 15.632], [1.109, 5.667, 19.261], [7.083, 7.47, 20.01], [3.581, 3.959, 23.637], [2.138, 7.457, 22.115], [4.729, 5.707, 23.203], [0.803, 2.282, 19.515], [5.127, 5.56, 16.095], [5.001, 4.213, 19.266], [9.977, 5.709, 23.219], [5.979, 5.708, 21.618], [6.021, 0.457, 23.584], [8.572, 10.387, 18.64], [2.075, 3.903, 20.029], [8.829, 7.46, 23.646], [7.922, 0.57, 14.208], [8.832, 0.466, 23.645], [1.796, 0.534, 19.987], [8.83, 3.958, 23.64], [4.727, 9.205, 23.209], [1.56, 9.228, 19.046], [0.728, 9.202, 21.634], [5.714, 9.659, 14.024], [8.673, 3.534, 17.985], [7.062, 3.333, 15.346], [0.772, 3.961, 23.583], [0.108, 6.107, 17.44], [3.877, 9.698, 18.598], [7.412, 3.925, 19.95], [3.256, 9.206, 21.821], [10.204, 4.127, 19.162], [9.894, 9.095, 15.727], [3.691, 6.856, 16.884], [8.508, 2.21, 21.821], [0.772, 0.459, 23.583], [7.394, 7.459, 22.112], [7.063, 9.168, 17.864], [3.58, 7.457, 23.636], [9.979, 9.209, 23.221], [6.393, 5.698, 19.288], [8.507, 9.211, 21.834], [3.253, 5.708, 21.82], [6.768, 0.159, 12.594], [0.735, 2.208, 21.628], [3.3, 0.166, 15.427], [6.949, 0.396, 19.914], [0.727, 5.712, 21.632], [3.259, 2.206, 21.827], [6.021, 3.964, 23.584], [5.992, 2.354, 19.593], [3.581, 0.455, 23.64], [5.705, 8.917, 19.287], [10.093, 9.158, 18.838], [5.008, 7.095, 18.557], [7.526, 5.225, 17.586], [7.395, 0.46, 22.117], [1.85, 7.433, 19.958], [8.506, 5.71, 21.831], [6.02, 7.454, 23.579], [6.898, 5.391, 15.354], [7.392, 3.961, 22.112], [3.265, 0.854, 17.405], [4.727, 2.208, 23.216], [8.673, 0.508, 16.79], [5.981, 2.214, 21.633], [1.986, 2.54, 17.85], [0.771, 7.46, 23.593], [5.982, 9.204, 21.626], [2.143, 3.957, 22.111], [2.144, 0.456, 22.113], [4.16, 2.866, 16.577], [5.923, 2.254, 16.276], [5.506, 3.701, 11.4], [2.487, 1.859, 12.403], [1.976, 8.02, 17.236], [0.051, 0.6, 15.861], [7.457, 2.132, 12.233], [3.532, 4.047, 15.195], [8.621, 2.671, 14.019], [7.664, 9.439, 15.671], [9.043, 4.964, 14.219], [3.823, 5.392, 12.507], [1.821, 3.424, 14.479], [0.537, 4.817, 15.652], [3.408, 3.669, 18.506], [6.955, 2.34, 17.84], [0.339, 7.705, 16.422], [4.938, 0.833, 11.919], [9.452, 1.708, 19.002], [1.405, 0.116, 17.41]]}, "structure_after_r2SCAN": {"cell_angstrom": [10.5, 10.5, 29.0], "elements": "Si O O O O O O Si O Si O O Si O Si Si O O O O O O O Si O Si Si Si O Si O O Si O Si O O O Si Si O O O O O O Si Si O O O O O O Si Si O O O O O Si Si O O O O Si O Si O Si Hf O O Hf O O Hf Hf Hf O O Hf O O Hf O O O O O O Hf Hf O O Hf O O O O O O O O Hf O O Hf O O Hf Hf O O Hf O O O O O O Hf O Hf O O O Hf O O O Hf Hf Hf Hf O O O O O Hf Hf O Ga O O O Lu O Ga Lu Lu O O O Lu Ga O Ga O O O", "tags": "11101010101011101001100101010110001111101001011000011100110100110100000121111222111222112121221211121112111222122122121122212111121221212121222211111111111111111111", "positions_angstrom": [[6.762, 2.832, 10.848], [2.799, 10.054, 11.254], [2.785, 5.335, 17.867], [4.388, 4.452, 6.24], [2.537, 7.477, 11.646], [7.135, 4.186, 6.172], [1.992, 5.152, 10.514], [8.097, 5.47, 6.548], [5.635, 0.363, 15.987], [2.338, 1.19, 5.984], [6.487, 1.493, 9.944], [5.652, 2.505, 7.617], [5.726, 6.292, 9.222], [7.175, 6.302, 10.057], [1.33, 2.53, 13.067], [0.326, 8.301, 8.609], [8.139, 9.484, 11.531], [5.387, 7.601, 8.217], [7.51, 8.94, 7.151], [4.676, 8.344, 15.673], [4.683, 3.324, 13.736], [2.685, 3.723, 7.952], [7.8, 0.941, 7.741], [0.694, 4.184, 10.567], [9.202, 10.196, 5.595], [4.73, 9.812, 15.012], [0.176, 9.542, 5.927], [3.162, 6.073, 11.15], [9.549, 5.746, 5.847], [3.471, 1.017, 11.269], [9.182, 7.179, 12.274], [5.148, 8.707, 5.955], [6.307, 1.23, 8.389], [0.181, 9.492, 7.541], [1.839, 8.809, 11.052], [9.746, 3.082, 16.009], [9.589, 8.161, 9.69], [4.398, 6.284, 10.124], [8.358, 5.177, 9.698], [5.132, 10.328, 6.212], [0.163, 1.558, 13.653], [1.743, 5.409, 6.012], [5.978, 4.854, 8.454], [9.886, 5.13, 10.289], [0.517, 6.892, 7.819], [3.335, 1.722, 9.771], [5.117, 4.427, 12.651], [0.481, 6.482, 6.245], [0.49, 7.967, 5.459], [2.345, 2.781, 5.526], [3.814, 0.568, 5.666], [6.344, 5.299, 13.211], [1.662, 8.58, 9.457], [0.499, 3.576, 12.088], [2.765, 4.144, 6.382], [6.256, 7.944, 6.887], [7.859, 3.696, 10.094], [7.992, 7.15, 14.716], [8.501, 5.274, 8.123], [0.202, 6.718, 14.476], [6.557, 0.323, 5.549], [7.849, 10.387, 6.48], [9.233, 6.567, 13.775], [0.374, 9.088, 11.719], [1.267, 0.123, 5.354], [0.96, 2.902, 9.57], [5.297, 0.058, 7.837], [2.272, 2.344, 8.697], [1.971, 1.234, 7.568], [5.749, 4.013, 7.063], [7.004, 6.656, 6.268], [9.399, 8.495, 11.302], [10.025, 2.146, 22.881], [4.271, 1.745, 18.667], [2.627, 5.57, 15.336], [1.146, 5.603, 18.964], [7.13, 7.404, 19.685], [3.627, 3.895, 23.307], [2.184, 7.393, 21.786], [4.775, 5.643, 22.874], [0.848, 2.21, 19.194], [5.121, 5.468, 15.848], [5.044, 4.143, 18.957], [10.023, 5.645, 22.889], [6.025, 5.644, 21.289], [6.067, 0.393, 23.255], [8.615, 10.313, 18.36], [2.117, 3.829, 19.712], [8.875, 7.396, 23.316], [7.948, 0.563, 14.022], [8.878, 0.402, 23.316], [1.856, 0.476, 19.668], [8.876, 3.894, 23.311], [4.774, 9.141, 22.879], [1.606, 9.167, 18.76], [0.774, 9.138, 21.304], [5.784, 9.583, 13.776], [8.699, 3.452, 17.701], [7.089, 3.315, 15.109], [0.818, 3.897, 23.254], [0.137, 6.084, 17.173], [3.918, 9.622, 18.288], [7.459, 3.853, 19.62], [3.302, 9.142, 21.492], [10.256, 4.05, 18.829], [9.928, 9.03, 15.416], [3.708, 6.816, 16.611], [8.554, 2.146, 21.492], [0.818, 0.395, 23.254], [7.44, 7.395, 21.782], [7.103, 9.104, 17.565], [3.626, 7.393, 23.306], [10.025, 9.145, 22.891], [6.42, 5.636, 18.978], [8.553, 9.147, 21.505], [3.299, 5.644, 21.49], [6.811, 0.186, 12.424], [0.781, 2.144, 21.298], [3.32, 0.091, 15.106], [6.983, 0.326, 19.604], [0.773, 5.648, 21.302], [3.305, 2.142, 21.497], [6.068, 3.9, 23.254], [6.023, 2.283, 19.274], [3.627, 0.391, 23.31], [5.746, 8.853, 18.99], [10.14, 9.086, 18.525], [5.043, 7.03, 18.26], [7.569, 5.163, 17.283], [7.441, 0.396, 21.788], [1.909, 7.363, 19.639], [8.552, 5.646, 21.501], [6.066, 7.39, 23.25], [6.91, 5.357, 15.141], [7.438, 3.897, 21.782], [3.323, 0.791, 17.104], [4.773, 2.144, 22.886], [8.729, 0.425, 16.53], [6.027, 2.15, 21.304], [2.018, 2.474, 17.53], [0.817, 7.396, 23.264], [6.028, 9.14, 21.297], [2.189, 3.893, 21.781], [2.19, 0.392, 21.783], [4.208, 2.804, 16.33], [5.949, 2.199, 15.972], [5.475, 3.715, 11.218], [2.533, 1.905, 12.243], [2.013, 7.98, 16.934], [0.11, 0.516, 15.598], [7.442, 2.193, 12.166], [3.583, 4.028, 14.996], [8.714, 2.659, 13.876], [7.685, 9.369, 15.419], [9.044, 4.933, 13.997], [3.783, 5.334, 12.434], [1.867, 3.308, 14.384], [0.576, 4.783, 15.428], [3.445, 3.592, 18.208], [6.996, 2.247, 17.532], [0.375, 7.668, 16.146], [4.957, 0.836, 11.824], [9.489, 1.638, 18.709], [1.464, 0.048, 17.126]]}, "run_times": ["melt and quench of 2 cells with the learned potential PET-MAD, 64 runs (164 atoms): 2,019 to 6,539 s each on 4 vCPUs (AMD EPYC, Intel Xeon).", "r²SCAN relaxation, 128 runs (164 atoms): 152 to 1,283 s each on 16 vCPUs (AMD EPYC, Intel Xeon).", "HSE06 single point, 3 runs (164 atoms): 629 to 732 s each on 16 vCPUs (AMD EPYC)."]}